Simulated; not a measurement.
{"formula": "CuAuSb3", "space_group": "P-6c2", "property": "Mössbauer parameters", "of": {"nucleus": "121Sb"}, "method": {"name": "r²SCAN", "program": "dft", "known_error": "In our tests its isomer shifts missed 16 measured ones by 0.5 mm/s on average, and its quadrupole couplings missed 83 measured ones of various elements, three of them Sb's, by 10% in the median."}, "notes": ["The parameters are for atoms at rest. Velocities are for the γ ray of 37.13 keV. The coupling is eQVzz, for the ground level's tabulated quadrupole moment Q of −543 mb (Stone, IAEA, INDC(NDS)-0833, 2021).", "The isomer shift is against InSb, from the density at the nucleus by a straight line that is fitted to the measured shifts of 16 sites. In our tests that line put InSb itself at +0.47 mm/s, and not at zero. How well it ranks similar crystals hasn't been tested.", "Spin–orbit coupling is left out, which can move the gradients at and beside Au and Sb. In our tests it moved some heavy elements' by next to nothing, and Bi's in Bi₂Se₃ by over half."], "caution": "Some of these results are doubtful; see the notes after them.", "structure": {"cell": {"a": 6.934, "c": 5.434}, "sites": [["Cu", "2a", 0, 0, 0], ["Au", "2c", "1/3", "2/3", 0], ["Sb", "6k", 0.3649, 0.0579, 0.25]], "relaxed_in": "r²SCAN", "starting_structure": "a calculated one from the Alexandria database"}, "values": {"sites": {"Sb": {"isomer_shift_mm_per_s": -3.19, "quadrupole_coupling_mm_per_s": 4.62, "Vzz_1e21_V_per_m2": -10.5, "asymmetry": 0.07, "Vzz_axis": "at right angles to c"}}}, "ground_state": {"method": "r²SCAN", "program": "dft", "energy_above_hull_meV_per_atom": 136, "magnetic_order": "none"}, "notes_on_the_results": {"notes": ["At Sb, a coarser mesh of k-points changes the quadrupole coupling by 0.29 mm/s.", "By Löwdin's projections, Sb's valence shell holds 1.87 s and 3.33 p electrons, of which the p orbital along the axis of Vzz holds 1.18 electrons, and the two across it 1.08 each on average. These counts move charge from anions to cations, so they compare only between sites with like neighbours, and to about 0.03 electron. In our tests an imbalance of under 0.2 electron followed the gradient poorly. In a few test crystals an s electron was worth about −19 mm/s of shift, and a p electron +1."]}, "run_times": {"this_property": ["r²SCAN single point with electric field gradients (10 atoms, 2,160 k-points): 17 s on 16 vCPUs (AMD EPYC).", "r²SCAN single point with electric field gradients (10 atoms, 972 k-points): 82 s on 4 vCPUs (Intel Xeon).", "r²SCAN single point (10 atoms, 441 k-points): 69 s on 4 vCPUs (Intel Xeon).", "Together these used 15 vCPU-minutes."]}}